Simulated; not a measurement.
{"material": "amorphous Si₅₉C₃₀H₁₁ at 2.149 g/cm³", "family": "covalent amorphous films", "design": {"base": "Si", "second": "H", "second_percent": 11, "third": "C", "third_percent": 30, "fourth": null, "fourth_percent": 0, "packing": 89}, "nominal_atomic_percent": {"C": 30.0, "H": 11.0, "Si": 59.0}, "method": "One cell of this glass, which learned potentials quenched from the melt and DFT then relaxed. One cell's values scatter about the glass's. Springs hindered gas molecules from forming while it was hot, and where there is Si they also hinder any O from bonding to C or H. The density is an input. So fast a quench leaves far more dangling bonds than a real film has, and the composition may really crystallise or unmix. VASP then calculated the cells in r²SCAN+rVV10 at one k-point, without spin. A cell counts as relaxed if no force is over 0.15 eV/Å. A learned potential proposes how the ions follow a strain or a field, and directions in which it slides are pinned. That can leave one cell's modulus a fifth too high. The moduli are Voigt's averages, an upper bound. Neighbours are counted within 0.4 Å of the sum of their covalent radii but not across four-membered rings, and their means are over the atoms other than hydrogen. The mean bond length averages each kind of bond's median, and leaves out bonds to hydrogen. The formation energy is from the elements' crystals and molecules, whose runs had their own cutoff and k-meshes, with no correction. The electrons' responses are plain r²SCAN's. The spectrum is of independent electrons on a finer mesh, with the empty bands raised by HSE06's shift. The index is at 633 nm, from ε∞ in a finite field, with that spectrum's dispersion. A defect's absorption can pull a cell's index below √ε∞.", "check_against_measurements": {"summary": "Against measurements on deposited films, at their measured densities, this method's mean error, and its root-mean-square error in a change, were: Young's modulus 15% high and 31% (9 cases, and 4 with no value); index 31% high and 76% (10 cases, and 7 with no value); dielectric constant κ 4% low and 23% (13 cases, and 1 with no value). Over amorphous materials of all sorts, they were 1% high and 2% for 50 bond lengths, and 1% high and 13% for 53 coordination numbers. The index did no better than predicting no change. No formation energy or thermal conductivity was compared.", "properties": {"Young's modulus": {"bar": "missed, with an error in a change of 31%, against a bar of 22% and 143% for predicting no change", "least_change_taken_as_resolved": "37%"}, "dielectric constant κ": {"bar": "missed, with an error in a change of 23%, against a bar of 15% and 40% for predicting no change", "least_change_taken_as_resolved": "27%"}, "mean bond length": {"bar": "missed, with an error in a change of 2.7% among films, against a bar of 2% and 22% for predicting no change", "least_change_taken_as_resolved": "4%"}, "mean coordination number": {"bar": "missed, with an error in a change of 13% (15% among films), against a bar of 10% and 69% for predicting no change", "least_change_taken_as_resolved": "17%"}}, "failed": {"refractive index": "an error in a change of 76%, against a bar of 3.5% and 18% for predicting no change"}}, "atoms_in_the_cell": {"C": 32, "H": 12, "Si": 63}, "density_g_per_cm3": 2.149, "youngs_modulus_gpa": 120.623, "mean_coordination": 3.853, "mean_bond_length_angstrom": 2.096, "formation_energy_ev_per_atom": 0.22, "pressure_gpa": -4.72, "bulk_modulus_gpa": 62.436, "shear_modulus_gpa": 51.198, "hse06_gap_between_levels_at_gamma_ev": 0.418, "failures": ["It gave no response to a field. Its gap in r²SCAN is under 0.25 eV, which is too narrow for a finite field."], "structure_from_the_learned_potential": {"cubic_cell_side_angstrom": 11.873, "positions_angstrom": {"C": [[10.66, 8.116, 9.818], [6.177, 0.093, 7.918], [5.309, 10.299, 10.704], [4.734, 7.055, 9.979], [8.316, 3.115, 11.752], [11.629, 11.406, 2.239], [0.775, 0.422, 2.09], [4.546, 2.151, 0.667], [3.936, 1.163, 9.719], [1.384, 6.364, 1.619], [2.865, 4.124, 9.313], [8.148, 10.137, 9.27], [3.731, 5.076, 0.303], [3.616, 8.343, 0.703], [2.769, 11.419, 0.184], [4.822, 0.627, 3.837], [7.765, 7.771, 11.121], [1.798, 2.536, 11.692], [9.25, 9.725, 0.489], [1.796, 6.897, 10.49], [6.763, 8.137, 0.261], [9.967, 0.968, 10.021], [4.788, 2.823, 7.354], [5.703, 3.775, 10.192], [10.992, 3.331, 7.962], [6.792, 0.786, 10.773], [0.461, 9.014, 0.573], [2.114, 2.75, 3.798], [2.387, 3.602, 2.761], [1.028, 1.537, 8.843], [3.83, 0.522, 2.946], [7.905, 2.625, 8.493]], "H": [[6.115, 11.193, 7.145], [8.643, 1.803, 4.324], [9.896, 3.842, 3.619], [11.362, 11.088, 3.254], [8.218, 2.52, 0.792], [5.366, 2.39, 1.359], [5.87, 0.476, 3.579], [5.137, 2.831, 6.312], [9.257, 3.665, 11.841], [9.031, 7.309, 1.991], [4.648, 0.878, 4.883], [6.582, 7.29, 0.955]], "Si": [[6.464, 5.63, 7.041], [7.968, 6.123, 10.443], [11.345, 11.831, 10.937], [2.246, 9.728, 0.924], [3.054, 6.476, 7.122], [11.373, 0.319, 5.858], [6.253, 3.589, 8.36], [4.166, 8.426, 2.574], [6.183, 11.338, 0.236], [9.875, 6.496, 9.178], [1.695, 11.145, 5.043], [2.435, 2.317, 9.864], [9.262, 3.319, 7.266], [6.588, 11.157, 9.596], [1.367, 5.142, 9.855], [0.399, 2.144, 7.132], [5.653, 9.225, 5.806], [10.308, 6.697, 2.45], [6.288, 9.113, 3.388], [3.063, 7.595, 9.207], [2.685, 6.688, 0.332], [9.192, 1.46, 5.67], [1.289, 0.793, 0.317], [5.291, 5.156, 1.36], [11.548, 5.11, 8.301], [0.496, 7.956, 2.199], [0.815, 11.485, 9.037], [7.402, 8.911, 7.869], [11.155, 8.421, 7.896], [10.937, 10.343, 0.759], [9.042, 9.048, 10.63], [11.248, 2.309, 9.545], [10.106, 5.19, 4.226], [6.935, 4.368, 11.511], [9.145, 7.485, 7.151], [7.796, 0.984, 7.533], [2.096, 5.449, 3.096], [11.65, 5.751, 0.72], [8.302, 1.859, 10.334], [4.526, 1.008, 7.912], [5.057, 8.49, 11.318], [7.557, 9.645, 1.222], [11.098, 10.716, 7.562], [3.512, 10.893, 6.684], [3.078, 3.332, 0.928], [9.312, 11.541, 8.707], [2.092, 9.392, 3.331], [4.276, 4.987, 10.365], [0.301, 3.682, 11.342], [8.697, 5.41, 6.177], [3.681, 11.24, 10.394], [4.202, 0.35, 1.16], [3.301, 4.08, 7.443], [0.704, 6.69, 6.827], [2.68, 9.997, 8.724], [6.339, 7.096, 8.949], [0.521, 5.372, 4.914], [5.265, 1.988, 10.778], [4.905, 6.889, 5.693], [2.061, 0.886, 3.454], [1.683, 3.43, 5.606], [0.129, 7.688, 11.088], [4.393, 6.228, 3.393]]}}, "structure_relaxed_by_dft": {"cubic_cell_side_angstrom": 11.873, "positions_angstrom": {"C": [[10.659, 8.13, 9.8], [6.155, 0.099, 7.912], [5.31, 10.313, 10.704], [4.738, 7.055, 9.96], [8.299, 3.112, 11.799], [11.644, 11.388, 2.245], [0.787, 0.424, 2.111], [4.55, 2.162, 0.672], [3.931, 1.173, 9.727], [1.366, 6.369, 1.618], [2.852, 4.126, 9.314], [8.146, 10.152, 9.253], [3.731, 5.09, 0.303], [3.629, 8.35, 0.703], [2.778, 11.429, 0.18], [4.854, 0.516, 3.847], [7.757, 7.771, 11.117], [1.792, 2.544, 11.702], [9.263, 9.67, 0.47], [1.793, 6.904, 10.496], [6.755, 8.125, 0.243], [9.966, 0.981, 10.024], [4.785, 2.849, 7.355], [5.699, 3.788, 10.195], [11.0, 3.343, 7.956], [6.791, 0.802, 10.767], [0.477, 9.026, 0.567], [2.139, 2.745, 3.818], [2.379, 3.606, 2.763], [1.022, 1.536, 8.849], [3.855, 0.47, 2.951], [7.909, 2.648, 8.518]], "H": [[6.078, 11.204, 7.133], [8.564, 1.83, 4.331], [9.886, 3.839, 3.559], [11.377, 11.048, 3.257], [8.133, 2.481, 0.81], [5.389, 2.383, 1.357], [5.893, 0.315, 3.577], [5.137, 2.844, 6.309], [9.246, 3.643, 0.078], [8.975, 7.274, 2.022], [4.691, 0.758, 4.9], [6.528, 7.266, 0.932]], "Si": [[6.49, 5.622, 7.035], [7.993, 6.124, 10.429], [11.351, 11.847, 10.947], [2.259, 9.742, 0.917], [3.045, 6.486, 7.126], [11.343, 0.355, 5.834], [6.257, 3.604, 8.367], [4.222, 8.434, 2.575], [6.217, 11.341, 0.248], [9.886, 6.498, 9.149], [1.685, 11.155, 5.079], [2.43, 2.32, 9.874], [9.257, 3.341, 7.272], [6.577, 11.174, 9.59], [1.348, 5.142, 9.878], [0.41, 2.15, 7.121], [5.754, 9.213, 5.739], [10.293, 6.706, 2.415], [6.469, 8.829, 3.405], [3.045, 7.613, 9.209], [2.68, 6.699, 0.339], [9.143, 1.516, 5.67], [1.295, 0.796, 0.334], [5.266, 5.217, 1.375], [11.569, 5.119, 8.295], [0.502, 7.975, 2.196], [0.803, 11.482, 9.059], [7.416, 8.92, 7.846], [11.149, 8.454, 7.869], [10.945, 10.347, 0.744], [9.041, 9.067, 10.601], [11.247, 2.328, 9.547], [10.114, 5.179, 4.183], [6.939, 4.379, 11.508], [9.15, 7.491, 7.136], [7.771, 1.003, 7.522], [2.065, 5.447, 3.09], [11.639, 5.752, 0.712], [8.302, 1.878, 10.347], [4.496, 1.023, 7.906], [5.048, 8.501, 11.29], [7.564, 9.621, 1.232], [11.107, 10.751, 7.55], [3.47, 10.928, 6.711], [3.073, 3.329, 0.94], [9.315, 11.564, 8.692], [2.113, 9.42, 3.325], [4.26, 4.986, 10.355], [0.284, 3.691, 11.365], [8.721, 5.425, 6.145], [3.683, 11.251, 10.393], [4.225, 0.352, 1.162], [3.298, 4.103, 7.439], [0.691, 6.699, 6.818], [2.655, 10.006, 8.738], [6.338, 7.125, 8.938], [0.5, 5.369, 4.917], [5.26, 1.994, 10.778], [4.926, 6.917, 5.704], [2.09, 0.879, 3.474], [1.69, 3.434, 5.617], [0.124, 7.695, 11.091], [4.342, 6.215, 3.434]]}}, "run_times": ["melt and quenches on learned NEPs in LAMMPS, and an anneal on PET-MAD-S 1.6, 6 runs (107 to 110 atoms): 3,830 to 4,039 s each on 4 vCPUs (AMD EPYC).", "r²SCAN+rVV10 relaxation in VASP, 5 runs (107 to 110 atoms): 572 to 1,400 s each on 16 vCPUs (AMD EPYC, Intel Xeon).", "r²SCAN response to a field in VASP, 2 runs (107 to 110 atoms): 3,122 to 3,650 s each on 16 vCPUs (AMD EPYC).", "r²SCAN+rVV10 force constants in VASP, 2 runs (107 to 110 atoms): 678 to 1,189 s each on 16 vCPUs (AMD EPYC).", "r²SCAN+rVV10 elastic constants in VASP, 5 runs (107 to 110 atoms): 1,013 to 2,114 s each on 16 vCPUs (AMD EPYC).", "HSE06 levels in VASP, 3 runs (107 to 110 atoms): 103 to 139 s each on 16 vCPUs (AMD EPYC).", "r²SCAN optical spectrum in VASP, 3 runs (107 to 110 atoms): 370 to 816 s each on 16 vCPUs (AMD EPYC, Intel Xeon).", "r²SCAN response to a field in VASP, with no result: 102 s on 16 vCPUs (AMD EPYC)."]}